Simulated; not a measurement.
{"formula": "Li2TlNbS4", "space_group": "I-42m", "property": "spin–orbit splittings at the band edges", "method": {"name": "r²SCAN with spin–orbit coupling", "program": "dft", "known_error": "In our tests on 11 semiconductors with no atom heavier than tellurium, r²SCAN's split-off energies were typically 5% under the measured ones (in Carrier and Wei, arXiv:cond-mat/0403409), while its gaps are usually too narrow, and its spin splittings have had only one test against measurement (Sakano et al., arXiv:1205.3005)."}, "notes": ["The bands, and so the gap, were made self-consistent with spin–orbit coupling, with no atom moved.", "Coordinates of k are in the reciprocal axes of the conventional cell.", "The remaining notes are on the crystal's structure and ground state.", "The gap in r²SCAN is typically 20 to 30% too narrow, by our tests."], "values": {"r²SCAN_gap_without_the_coupling_eV": 1.95, "r²SCAN_gap_with_the_coupling_eV": 1.93, "valence_top_at": "zone-boundary point k = (0.5, 0, 0.5)", "conduction_bottom_at": "near k = (0.5, 0.03, 0.5)", "valence_spin_splitting_meV": 0, "valence_spin_splitting_coefficient_α_eV_Å": "under 0.05", "conduction_spin_splitting_meV": 8, "conduction_spin_splitting_coefficient_α_eV_Å": 0.14}, "structure": {"cell": {"a": 6.698, "c": 8.506}, "sites": [["Li", "4d", 0, 0.5, 0.25], ["Tl", "2a", 0, 0, 0], ["Nb", "2b", 0, 0, 0.5], ["S", "8i", 0.1956, 0.1956, 0.3429]], "relaxed_in": "r²SCAN", "starting_structure": "a calculated one from the Alexandria database"}, "ground_state": {"method": "r²SCAN", "program": "dft", "energy_above_hull_meV_per_atom": 31, "magnetic_order": "none"}, "notes_on_the_results": {"notes": ["Without the coupling, neither edge is a threefold level that lies clear of the other bands, so no split-off energy is given.", "Spins at the valence edge: the band's two branches lie within 1 meV of each other. Near the zone-boundary point k = (0.5, 0, 0.5) they have no splitting that is linear in k, or one with a coefficient under 0.05 eV Å. The fit gives about 0.026, which is too small to be resolved here.", "Spins at the conduction edge: the band's two branches lie 8.0 meV apart. The edge lies 0.029 Å⁻¹ from the zone-boundary point k = (0.5, 0, 0.5), where time reversal makes them meet, and 1.1 meV lower than the band there. Near that point they part by 2αk, with a linear coefficient α of 0.14 eV Å roughly across [3 0 1] and under 0.05 along it. The spins point towards the point or away from it, in a radial pattern. Their component along any one axis makes up at most 48% of their squared length, with each direction of k weighted by its splitting squared. Rashba's pattern makes up 5% of the spins' squared length, with the same weights."]}, "run_times": {"this_property": ["r²SCAN+SOC single point with band energies (8 atoms, 75 k-points, with a search for the band edges over many further k-points): 17 s on 16 vCPUs (Intel Xeon)."]}}